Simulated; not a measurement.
{"formula": "LiAg3HfTe4", "space_group": "P-43m", "property": "band gap", "method": {"name": "HSE06, without phonons or spin–orbit coupling, but for the values that name the coupling", "program": "dft", "known_error": "In our tests on nine compounds of Cu with an early transition metal, HSE06 was usually too wide, by 0.3 eV on average, and in two such oxides of Ag it was within 0.25."}, "notes": ["HSE06's band edges were sought on its k-mesh, at points where the ground state's bands lie at or near their edges, and where its own levels pointed to a narrower gap. So a place that symmetry doesn't fix is usually taken from those bands, and is only rough.", "The change that spin–orbit coupling makes to the gap is from HSE06 made self-consistent with it.", "Coordinates of k are in the reciprocal axes of the conventional cell."], "values": {"band_gap_eV": 2.34, "gap_type": "indirect", "valence_top_at": "R", "conduction_bottom_at": "X", "least_direct_gap_eV": 2.73, "least_direct_gap_at": "near k = (0.12, 0.12, 0)", "band_gap_with_spin_orbit_eV": 2.19, "least_direct_gap_with_spin_orbit_eV": 2.61}, "structure": {"cell": {"a": 6.44}, "sites": [["Li", "1a", 0, 0, 0], ["Ag", "3c", 0, 0.5, 0.5], ["Hf", "1b", 0.5, 0.5, 0.5], ["Te", "4e", 0.2525, 0.2525, 0.2525]], "relaxed_in": "r²SCAN+rVV10", "starting_structure": "a calculated one from the Open Quantum Materials Database"}, "ground_state": {"method": "r²SCAN+rVV10", "program": "dft", "energy_above_hull_meV_per_atom": 37, "band_gap_eV": 1.87, "band_gap_with_spin_orbit_eV": 1.74, "magnetic_order": "none"}, "run_times": {"this_property": ["HSE06 single point with band energies, 2 runs (9 atoms): 15 s (3×3×3 k-mesh, bands at 4 k-points) and 18 s (32 k-points, bands at 3 k-points) on 16 vCPUs (Intel Xeon).", "HSE06+SOC single point with band energies (9 atoms, 3×3×3 k-mesh, bands at 4 k-points): 71 s on 32 vCPUs (Intel Xeon).", "Together these used 47 vCPU-minutes."]}}